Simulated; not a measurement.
{"formula": "Bi2O3", "space_group": "P-42_1c", "property": "point defect", "of": {"defect": "Zr on Bi's site"}, "method": {"name": "r²SCAN supercell at one k-point, searched from several starting structures in PBEsol, corrected for its size, and set against HSE06's band edges", "program": "VASP 6.6.1, with our DFT code for the band edges and the permittivity, and pydefect 0.10.1 for the correction", "known_error": "Twenty donors' levels were 0.15 eV from measured ones on average, but the seven deeper than 0.1 eV were 0.4 off and the worst 1.4; formation energies were 0.5 eV off for Schottky and Frenkel pairs, nearly all in halides, and a like calculation of neutral oxygen vacancies was 0.8 eV off."}, "notes": ["Charges from +1 to −1 were calculated, in a supercell of 60 atoms whose images lie 9.7 Å apart. There, at one mean-value k-point, away from Γ, VASP relaxed eleven defect structures with PBEsol, and then, with r²SCAN, the best at each charge that the defect held. A relaxation stops, often at its first step in the second functional, once it is predicted to gain under 4 meV more in the first or 8 meV in the second, and that gain is counted. One that runs out of steps may have up to 50 meV left. The size correction (after Kumagai and Oba) uses a static permittivity of 19 to 42 by axis.", "Only the nearest neighbours are listed, so longer bonds may be left out. In such a compound of Bi, HSE06's gap may be too wide as well as too narrow, and the levels' depths err with it. The edges' error also passes into the formation energies of charged states, and of those with a shallow or localised carrier.", "The remaining notes are on the crystal's structure and ground state.", "A real form can lie above another if it is made at high pressure or temperature. DFT can also misrank two forms, as r²SCAN puts rutile above anatase, and hcp Co above bcc.", "With spin–orbit coupling a gap in r²SCAN is usually too narrow, so it needn't be nearer the real one than the gap without."], "caution": "Some of these results are doubtful; see the notes after them.", "structure": {"cell": {"a": 7.851, "c": 5.637}, "sites": [["Bi", "8e", 0.0271, 0.2586, 0.243], ["O", "4d", 0, 0.5, 0.4018], ["O", "8e", 0.1794, 0.2111, 0.5467]], "relaxed_in": "r²SCAN", "starting_structure": "a measured one from the Crystallography Open Database"}, "values": {"host_band_gap_eV": 2.68, "stable_charges": [1, 0], "transition_levels": [{"charges": "+1/0", "above_valence_band_eV": 2.67, "below_conduction_band_eV": 0.0, "kind": "shallow donor"}], "formation_energy_with_fermi_level_at_valence_band_top_eV": {"+1": -0.96, "0": 1.71}, "formation_energy_with_fermi_level_in_mid_gap_eV": 0.38, "growth_for_these_energies": {"favours_the_defect": "most", "chemical_potentials_from_elements_at_0_K_eV": {"Zr": -6.97, "Bi": 0.0}, "in_equilibrium_with": ["elemental Bi", "solid ZrO₂ from the Materials Project"]}}, "ground_state": {"method": "r²SCAN", "program": "our DFT code", "energy_above_hull_meV_per_atom": 8, "magnetic_order": "none"}, "notes_on_the_results": {"notes": ["Aligned by the mean electrostatic potential, HSE06's valence-band top lies 0.48 eV below r²SCAN's, and its conduction-band bottom 0.14 eV above r²SCAN's, whose gap is 2.05 eV with the supercell's settings. These values leave out spin–orbit coupling, which narrows the ground state's gap by 0.17 eV. Unless it is said below, a deep level stays put while those edges move, so its depth changes by that edge's shift.", "The level (+1/0) is shallow: no deeper state of its electron was found by a search that began in PBEsol, and a hydrogen-like model with a calculated band mass of 0.35 free-electron masses binds it by under 0.01 eV.", "At a charge of +1, it has 5 O at 1.96 to 2.29 Å, where Bi had 4 O at 2.11 to 2.38 Å, and lies 0.4 Å off the site, and 2 O atoms have moved 0.6 to 0.7 Å towards the defect's site.", "Where Zr has a partly filled d or f shell, its levels are less sure, since r²SCAN misplaces such a shell. At a charge of −1 the extra electrons spread widely from each of the search's usual starting structures that settled in PBEsol, whose conduction band lies too low. So four distorted starting structures were relaxed again at a k-point where that band lies 0.43 eV higher. None gave a settled structure with those electrons localised in the gap. A DX centre isn't ruled out.", "With the Fermi level at the valence-band top, the formation energy is 5.43 eV at a charge of −1. By these runs that charge is never stable, and in a larger cell the defect may not keep it.", "O₂ is taken as no richer than at 1000 K and 1 bar, and all else is at 0 K. With the Fermi level less than 0.96 eV above the valence-band top its energy is below zero, so it would form until it had pushed the Fermi level back.", "The remaining notes are on the crystal's structure and ground state.", "The crystal lies 8 meV per atom above another structure of this formula, a measured one (COD 1526458) in space group P2_1/c.", "Without spin–orbit coupling, a wide gap in r²SCAN of an oxide of Bi is typically within about 10% of the measured edge of absorption."]}, "run_times": {"this_property": ["Our DFT code, r²SCAN single point (20 atoms, 24 k-points): 14 s on 4 vCPUs (AMD EPYC).", "Our DFT code, HSE06 single point (20 atoms, 36 k-points): 66 s on 16 vCPUs (AMD EPYC).", "Our DFT code, r²SCAN single point with band energies (20 atoms, 54 k-points, bands at 4 k-points): 16 s on 4 vCPUs (AMD EPYC).", "Our DFT code, r²SCAN DFPT Γ-point phonons, permittivity and Born charges with their ground state (20 atoms, 48 k-points, further k-points of its own for the field's response): 80 s on 16 vCPUs (AMD EPYC).", "pydefect, finite-size charge corrections, 10 runs: 2 to 3 s each on 4 vCPUs, summing to 21 s.", "Its runs, timed or not, include those on the perfect crystal, and any on an element, but not those behind its hull of competing phases."]}}